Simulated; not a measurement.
{"formula": "SrHfBi2", "space_group": "R-3m", "property": "orbital make-up of the electronic states", "method": {"name": "r²SCAN+rVV10, with Löwdin's projections of the states", "program": "our DFT code", "known_error": "In our tests on 61 crystals, our DFT code and VASP agreed within 0.05 eV on a centre and 1 point on a share nine times in ten, but another choice of orbitals often changes a share by 10 to 60% of itself, and typically moves a centre by 0.1 eV, or by 0.3 for an early metal's d and 0.7 for a metal's p."}, "notes": ["Our DFT code projects the states on free atoms' orbitals, made orthogonal by Löwdin's method, and our own script averages over energy, so counts and shares are approximate.", "A shell's centre is the mean energy of the middle 80% of its filled states, over all its element's atoms, and its marks are the means around their 10% and 90% points. Its count includes its share of the bonds, so a formally empty shell has one too.", "Energies are from the Fermi level, and states are counted down to −17 eV. A shell may have gaps between its marks, so its centre is a mean and needn't be a level. Weight in a distant band can pull a mark far out, and the centre too.", "Densities of states are of both spins, and are converged to about 5%, except beside narrow peaks and in dips. Those at the Fermi level are averaged over about 0.1 eV, so beside a steep edge they take in its tail.", "The rest of the states lies in shells that aren't named, such as most elements' outer s, or in no orbital, as between the atoms. Most metals' empty p shells aren't projected on, so their neighbours' counts and shares take in part of that weight.", "The empty d shell of Sr is projected on for the shares, and not for the counts.", "The d shell of Sr is wide enough to take in part of the neighbours' states, so its weight at the Fermi level can be too high.", "These states are calculated without spin–orbit coupling, which would split Bi 6p and Hf 5d."], "structure": {"cell": {"a": 4.354, "c": 22.96}, "sites": [["Sr", "3a", 0, 0, 0], ["Hf", "3b", 0, 0, 0.5], ["Bi", "6c", 0, 0, 0.2383]], "relaxed_in": "r²SCAN+rVV10", "starting_structure": "a calculated one from the Alexandria database"}, "values": {"filled_shells": {"Hf 5d": {"electrons_per_atom": 2.7, "centre_eV": null, "lower_mark_eV": null, "upper_mark_eV": -1.1}, "Bi 6s": {"electrons_per_atom": 1.7, "centre_eV": -10.95, "lower_mark_eV": -11.5, "upper_mark_eV": -9.5}, "Bi 6p": {"electrons_per_atom": 4.2, "centre_eV": -2.45, "lower_mark_eV": -4.1, "upper_mark_eV": -1.1}}, "states_at_the_fermi_level_per_eV_per_atom": 0.18, "mean_states_per_eV_per_atom_in_ranges_from_the_fermi_level": {"−1.5 to 0 eV": 0.39, "−0.3 to 0 eV": 0.15, "0 to 0.3 eV": 0.21, "0 to 1.5 eV": 0.46}, "shares_at_the_fermi_level_percent": {"Hf 5d": 45, "Bi 6p": 32, "Sr 4d": 19, "the rest": 4}, "states_at_the_fermi_level_per_eV_per_atom_of_its_element": {"Sr 4d": 0.13, "Hf 5d": 0.32, "Bi 6s": 0.002, "Bi 6p": 0.11}}, "ground_state": {"method": "r²SCAN+rVV10", "program": "our DFT code", "energy_above_hull_meV_per_atom": 0, "magnetic_order": "none"}, "notes_on_the_results": {"notes": ["Part of Hf 5d lies far down, among the s bands, which pull its lower mark down to −7.5 eV, and can pull its centre too, which comes out at −2.48 eV, so neither is given as a value.", "Within 1.5 eV of the Fermi level the density of states, per eV and atom and averaged over about 0.1 eV, is highest (1.05) at the upper end of that range. Within 1.5 eV of the Fermi level it is lowest (0.14) at −0.25 eV.", "The remaining notes are on the crystal's structure and ground state.", "Spin–orbit coupling takes the ground state's density of states at the Fermi level from 0.18 to 0.23 per eV per atom."]}, "run_times": {"this_property": ["Our DFT code, r²SCAN+rVV10 single point with density of states, 2 runs (4 atoms, 10×10×10 k-mesh, 18×18×18 k-mesh for the density of states): 19 to 23 s each on 16 vCPUs (AMD EPYC).", "Of these, the runs added for the analysis of the shells (methods run: r²SCAN+rVV10) used 6.1 vCPU-minutes.", "Of these, the runs added for the analysis of the Fermi level (methods run: r²SCAN+rVV10) used 5.1 vCPU-minutes.", "A calculation may also rest on runs that weren't added for it."]}}